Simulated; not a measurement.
{"material": "amorphous Si₅₆Ta₃₂Al₁₂ oxynitride with 40% N", "family": "silicate, aluminate and oxynitride glasses", "design": {"Al": 12, "Mg": 0, "Sr": 0, "La": 0, "Y": 0, "Sc": 0, "Ta": 32, "Ti": 0, "nitrogen": 40}, "nominal_atomic_percent": {"Si": 20.36, "Ta": 11.64, "Al": 4.36, "O": 38.18, "N": 25.45}, "method": "A learned potential (a NEP fitted to r²SCAN) cooled 16 melts of about 401 atoms from 3848 K at 7 K/ps in LAMMPS. Anions were kept from pairing in the melts, and any percentage of N in the name is of the anions. The densities and neighbours are the potential's, at 300 K, over the 16 that stayed amorphous. The mean coordination counts the anions around a cation, which lie within 2.4 Å of Al, 2.1 Å of Si and 2.6 Å of Ta, or 0.1 Å more for nitrogen. The neighbours are counted in the same way. The rest are means over small cells, which the potential quenched faster. r²SCAN in the DFT code relaxed the atoms without spin, in a cell whose volume the potential had set, and HSE06 was run on the result. A gap lies between a cell's highest filled and lowest empty levels at Γ, so tail and defect states count. The formation energy is from the elements' crystals and O₂ and N₂ molecules, with no correction. The quench is many orders of magnitude faster than any real melt's, and the glass has no hydrogen or pores, so a deposited film may be denser or lighter. This composition may crystallise, unmix or lose nitrogen when it is really melted.", "check_against_measurements": {"summary": "This method's density was compared with 56 measurements on bulk silicate, aluminate and oxynitride glasses, of which 23 were new after the potential's last refit. It was 4% low on average and 11% low at worst, in the only glass with Ta, and a change between two glasses was off by 3.7% (root mean square). Only one glass had Ti, and every one with nitrogen also had Mg, Sr, Sc, Y or La. The number density is the same quantity over the known mean mass, so it has the same errors. No deposited film was compared, and nor was any gap, formation energy or coordination number.", "properties": {"density": {"bar": "met", "least_change_taken_as_resolved": "8%"}, "number density": {"bar": "met", "least_change_taken_as_resolved": "8%"}}}, "density_g_per_cm3": {"mean": 4.607, "standard_error": 0.024}, "atoms_per_nm3": {"mean": 73.736, "standard_error": 0.364}, "mean_coordination": {"mean": 4.371, "standard_error": 0.01}, "formation_energy_ev_per_atom": {"mean": -2.093, "standard_error": 0.006}, "r2scan_gap_ev": {"mean": 2.477, "standard_error": 0.139}, "hse06_gap_ev": {"mean": 3.37, "standard_error": 0.144}, "each_glass_density_g_per_cm3": [4.426, 4.668, 4.663, 4.519, 4.729, 4.396, 4.592, 4.691, 4.601, 4.604, 4.661, 4.654, 4.657, 4.575, 4.538, 4.729], "neighbours": {"Al": {"O": {"number": 2.711, "distance_angstrom": 1.8}, "N": {"number": 1.446, "distance_angstrom": 1.902}}, "Si": {"O": {"number": 2.128, "distance_angstrom": 1.639}, "N": {"number": 1.875, "distance_angstrom": 1.731}}, "Ta": {"O": {"number": 2.442, "distance_angstrom": 2.002}, "N": {"number": 2.655, "distance_angstrom": 2.032}}}, "small_cells": {"asked": 6, "relaxed": 6, "with_hse06": 6, "whose_relaxation_ended_early": 0, "with_crystalline_order": 0}, "run_times": ["a learned potential's quench at 7 K/ps in LAMMPS, 4 melts to a run, 4 runs (399 to 402 atoms): 3,254 to 3,425 s each on 4 vCPUs (Intel Xeon).", "a learned potential's quench of 6 small cells in LAMMPS (82 atoms): 207 s on 4 vCPUs (Intel Xeon).", "r²SCAN relaxation, 6 runs (80 to 83 atoms): 28 to 120 s each on 16 vCPUs (AMD EPYC, Intel Xeon).", "r²SCAN single point, 6 runs (80 to 83 atoms): 7 to 24 s each on 16 vCPUs (AMD EPYC, Intel Xeon).", "HSE06 single point, 6 runs (80 to 83 atoms): 15 to 33 s each on 16 vCPUs (AMD EPYC, Intel Xeon)."]}